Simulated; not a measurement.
{"formula": "LiPuBr3", "space_group": "P2_1/m", "property": "refractive index and optical absorption", "method": {"name": "r²SCAN+rVV10 by independent particles, moved to HSE06's gap, without excitons, local fields, phonons or spin–orbit coupling", "program": "dft", "known_error": "We have no test on magnets, and in our tests on 54 other crystals with direct gaps over 1.2 eV, it missed the refractive index measured below the gap by 3% on average."}, "notes": ["Spin–orbit coupling, which is left out, splits a partly filled f shell, and may change the gap and this spectrum markedly.", "The onsets share the error of HSE06's gap. We have no test on such magnets, and in our tests on four magnetic dioxides of actinides HSE06 missed the measured gap by 0.3 eV on average.", "Coordinates of k are in the reciprocal axes of the conventional cell.", "The remaining notes are on the crystal's structure and ground state.", "A partly filled 5f shell has several states in r²SCAN, and a calculation can end in one that is up to 0.1 eV per atom above the lowest, with another gap and another ranking of the magnetic orders. In our tests, r²SCAN put plutonium's dihalides, Pu₂Cl₅ and Pu₂Br₅ 50 to 150 meV per atom below mixtures of the metal and the trihalide. That is doubtful, since a study of the phase diagram of Pu and PuCl₃ found no lower chloride (Los Alamos report LADC-5728).", "r²SCAN puts the filled 5f levels of plutonium too high and the empty ones too low, so the real gap may be much wider than r²SCAN's, as it was by 1.5 to 2 eV in our tests of three dioxides.", "The ground state's two gaps alone don't show whether spin–orbit coupling has inverted the bands.", "r²SCAN+rVV10 can choose the wrong magnetic order, or give one to a crystal that really has none."], "caution": "Some of these results are doubtful; see the notes after them.", "values": {"refractive_index_at_long_wavelengths": 2.46, "electronic_permittivity": 6.3, "refractive_index_at_589_nm": 1.49, "refractive_index_at_589_nm_by_polarisation": {"along b": 0.79, "at 27° from c": 1.7, "at 23° from a": 1.97}, "birefringence_at_long_wavelengths": 1.17, "birefringence_at_589_nm": 1.185, "abbe_number": null, "onset_of_direct_absorption_at_1_per_μm_eV": 1.17, "onset_above_band_gap_eV": 0.01, "onset_of_direct_absorption_at_10_per_μm_eV": 1.21, "direct_absorption_at_589_nm_per_μm": 11, "efficiency_of_an_ideal_solar_cell_0.5_μm_thick_by_direct_absorption_percent": 33.0}, "structure": {"cell": {"a": 7.423, "b": 4.018, "c": 9.787, "beta": 93.83}, "sites": [["Li", "2e", 0.1141, 0.25, 0.3972], ["Pu", "2e", 0.4225, 0.25, 0.8505], ["Br", "2e", 0.079, 0.25, 0.6599], ["Br", "2e", 0.4322, 0.25, 0.3374], ["Br", "2e", 0.7823, 0.25, -0.0021]], "relaxed_in": "r²SCAN+rVV10", "starting_structure": "a calculated one from the Alexandria database"}, "ground_state": {"method": "r²SCAN+rVV10", "program": "dft", "energy_above_hull_meV_per_atom": 50, "magnetic_order": "ferromagnetic", "kind_of_order_is_decided_in_this_method": false}, "notes_on_the_results": {"notes": ["Every transition is moved up by 0.84 eV, which makes the least direct gap 1.17 eV, as in HSE06. That is also its band gap, to within 0.02 eV.", "The transition across r²SCAN+rVV10's least direct gap, at a point near k = (0.2, 0, 0.46), is forbidden or nearly so: its Kane energy 2|p|²/m is under 0.01 eV. No transition at that point up to 3.0 eV higher has a mean Kane energy of 1 eV. But absorption is strong just above that gap, so the transition across the least direct gap doesn't describe the edge.", "Some polarisation reaches 1 per μm at 1.17 eV, and at 1.28 eV all of them do, a spread of 0.11 eV. The first polarisation lies at 22° from c and the last at 19° from a, 89° apart.", "Up to 8 eV, the mean ε₂, smoothed by 0.1 eV, has peaks of 12 at 1.3 eV and 1.2 at 3.0 eV.", "Light of 589 nm lies above the direct gap, so the index there is the real part of a complex one, which we haven't tested and which can change fast with the wavelength. The mean index rises by 0.2247 from 656 to 486 nm, for an Abbe number of 2.2, which doesn't count, since the crystal absorbs at or near those wavelengths.", "The mean indices, the absorption, its onsets and the efficiency are from n and k averaged over the three principal polarisations, whose permittivities are the eigenvalues of the complex tensor. The electronic permittivity is the mean of those eigenvalues in the static limit, and so needn't be the mean index squared. At 589 nm the three polarisations have indices of 0.79, 1.70 and 1.97, and coefficients 4πk/λ of 26, 3.7 and 1.5 per μm. The onsets that are given for single polarisations are for linear ones, which needn't be these. Where the polarisations differ much, a real film or powder can be far from their mean, depending on its grains' size and orientation. Strong transitions at lower photon energies push at least one polarisation's ε₁ near or below zero there. Local fields and those transitions' lifetimes would move and weaken that resonance, so the values at this wavelength are only rough.", "Sunlight (AM1.5G) offers 41.9 mA/cm² above the band gap of 1.16 eV, of which a film 500 nm thick on a mirror, with no reflection at its front, absorbs 41.3. With only the radiative loss of a perfect absorber with that gap, a film's efficiency would be 33.0%. That is as uncertain as the absorption near the edge.", "The shift exceeds the gap that it corrects, so the strength of the absorption near the edge is uncertain. Where that absorption is strong, the index is uncertain too, even at long wavelengths. In a magnet one shift for all transitions is crude, and those within an ion's own shell, which colour many such crystals, are missing. With Pu, spin–orbit coupling could lower the edge by anything from almost nothing to about 1.2 eV, and no value from this spectrum is corrected for that. If p, d or f levels of Pu form a band edge, spin–orbit coupling mixes them, which can brighten a weak or forbidden transition, though not one that parity forbids, and can shrink the spread between polarisations. r²SCAN+rVV10 misplaces the f levels of Pu, so the transitions from or to them are unreliable.", "The remaining notes are on the crystal's structure and ground state.", "The ground state's moments on plutonium are the spins alone, without the orbital moments that spin–orbit coupling brings. The real moments on plutonium, and their order, may be quite different, or they may vanish.", "The magnetic order is undecided, since the lowest states are too close to rank with confidence."]}, "run_times": {"this_property": ["HSE06 single point with band energies, 2 runs (10 atoms, 30 k-points, bands at 10 k-points, spin-polarised): 7.2 min each on 16 vCPUs (Intel Xeon).", "PBEsol+U single point, 2 runs (10 atoms, 8 k-points, spin-polarised): 12 to 78 s each on 4 vCPUs (Intel Xeon).", "PBEsol+U search for the lowest filling of the orbitals (10 atoms, 8 k-points, spin-polarised, light settings): 75 s on 4 vCPUs (Intel Xeon).", "r²SCAN+rVV10 single point with independent-particle optics, 2 runs (10 atoms, 140 k-points, spin-polarised): 71 s (1 k-point for the optics, 38 empty bands) and 10 min (76 empty bands, k·p interpolation between the k-points) on 16 vCPUs (Intel Xeon).", "Together these used 7.1 vCPU-hours."]}}